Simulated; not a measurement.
{"formula": "LaNiCuZn", "space_group": "R3m", "property": "electric field gradients and quadrupole couplings", "method": {"name": "r²SCAN", "program": "our DFT code", "known_error": "In our tests on 74 crystals, 83 quadrupole couplings of various elements lay typically 10% from the measured ones, and within 25% four times in five, though small ones can be far off."}, "notes": ["The gradients are for atoms at rest. Vzz is the tensor's principal value of largest size. A coupling is the size of eQVzz/h, for the isotope's tabulated quadrupole moment Q (Stone, IAEA, INDC(NDS)-0833, 2021).", "The gradient at Ni is less sure than the known error says. In our repeats of gradients over 0.3 × 10²¹ V/m² that passed our other checks, our DFT code's and VASP's sizes differed by over a quarter at 17 of 48 sites of Ni and 12 of 44 of Ir, against 4% of all others."], "caution": "Some of these results are doubtful; see the notes after them.", "structure": {"cell": {"a": 4.228, "c": 14.438}, "sites": [["La", "3a", 0, 0, 0], ["Ni", "3a", 0, 0, 0.1958], ["Cu", "3a", 0, 0, 0.8022], ["Zn", "3a", 0, 0, 0.5071]], "relaxed_in": "r²SCAN", "starting_structure": "a calculated one from the Alexandria database"}, "values": {"sites": {"La": {"Vzz_1e21_V_per_m2": -6.68, "asymmetry": 0.0, "isotope": "139La", "quadrupole_coupling_size_MHz": 33.3, "highest_NQR_line_MHz": 7.13}, "Ni": {"Vzz_1e21_V_per_m2": 6.08, "asymmetry": 0.0, "isotope": "61Ni", "quadrupole_coupling_size_MHz": 23.8, "highest_NQR_line_MHz": 11.9}, "Cu": {"Vzz_1e21_V_per_m2": 7.16, "asymmetry": 0.0, "Vzz_axis": "along c", "isotope": "63Cu", "quadrupole_coupling_size_MHz": 38.1, "highest_NQR_line_MHz": 19.0}, "Zn": {"Vzz_1e21_V_per_m2": 8.9, "asymmetry": 0.0, "isotope": "67Zn", "quadrupole_coupling_size_MHz": 26.3, "highest_NQR_line_MHz": 7.88}}}, "ground_state": {"method": "r²SCAN", "program": "our DFT code", "energy_above_hull_meV_per_atom": 19, "magnetic_order": "none"}, "notes_on_the_results": {"notes": ["By Löwdin's projections, Cu's d orbitals hold 9.74 electrons, and dxy + dx²−y² − (dxz + dyz)/2 − dz² is 0.00, with z along the axis of Vzz. These counts move charge from anions to cations, so they compare only between sites with like neighbours, and to about 0.03 electron. A positive imbalance makes Vzz more positive, but uneven p orbitals, which aren't counted, often outweigh it.", "At La, Ni and Zn, a coarser mesh of k-points may change the gradient by up to a quarter, or by 0.04 × 10²¹ V/m² where it is small."]}, "run_times": {"this_property": ["Our DFT code, r²SCAN single point with electric field gradients (4 atoms, 15,680 k-points): 44 s on 16 vCPUs (AMD EPYC).", "Our DFT code, r²SCAN single point with electric field gradients (4 atoms, 5,600 k-points): 57 s on 4 vCPUs (AMD EPYC).", "Our DFT code, r²SCAN single point (4 atoms, 3,125 k-points): 52 s on 4 vCPUs (AMD EPYC).", "Together these used 19 vCPU-minutes."]}}